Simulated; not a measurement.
{"formula": "Ca5PoSe4", "space_group": "I4/m", "property": "refractive index and optical absorption", "method": {"name": "r²SCAN+rVV10 by independent particles, moved to HSE06's gap, without excitons, local fields, phonons or spin–orbit coupling", "program": "dft", "known_error": "In our tests on 54 crystals with direct gaps over 1.2 eV, it missed the refractive index measured below the gap by 3% on average, while Abbe numbers were about a quarter too high, and absorption near the edge was often only half the measured."}, "notes": ["If p, d or f levels of Po form a band edge, spin–orbit coupling mixes them, which can brighten a weak or forbidden transition, though not one that parity forbids, and can shrink the spread between polarisations.", "The onsets share the error of HSE06's gap. We have no test against measurement on compounds of Po or At, and in our tests on 56 of Tl, Pb or Bi, HSE06 without spin–orbit coupling missed the measured gap by 0.5 eV on average, and was usually too wide.", "Coordinates of k are in the reciprocal axes of the conventional cell.", "The remaining notes are on the crystal's structure and ground state.", "Nearly all the compounds of Po from which the hull is built are copies of like elements' compounds, so a missing competing phase is likelier than usual.", "Without spin–orbit coupling, the gap in r²SCAN+rVV10 of a compound of Pb, Bi or Po can be far wider than the real one, as it is in PbTe and Bi₂Te₃.", "With spin–orbit coupling a gap in r²SCAN+rVV10 is usually too narrow, so it needn't be nearer the real one than the gap without."], "caution": "Some of these results are doubtful; see the notes after them.", "values": {"refractive_index_at_long_wavelengths": 2.32, "electronic_permittivity": 5.4, "refractive_index_at_589_nm": 2.46, "refractive_index_at_589_nm_by_polarisation": {"across c": 2.46, "along c": 2.45}, "birefringence_at_long_wavelengths": 0.001, "birefringence_at_589_nm": 0.003, "abbe_number": 13, "onset_of_direct_absorption_at_1_per_μm_eV": 3.32, "onset_above_band_gap_eV": 0.64, "onset_of_direct_absorption_at_10_per_μm_eV": 3.84, "direct_absorption_at_589_nm_per_μm": 0, "efficiency_of_an_ideal_solar_cell_0.5_μm_thick_by_direct_absorption_percent": 2.0}, "structure": {"cell": {"a": 9.529, "c": 6.056}, "sites": [["Ca", "2a", 0, 0, 0], ["Ca", "8h", 0.1866, 0.3935, 0], ["Po", "2b", 0, 0, 0.5], ["Se", "8h", 0.1034, 0.6986, 0]], "relaxed_in": "r²SCAN+rVV10", "starting_structure": "a guess, made by putting other elements into another crystal's structure, with its cell estimated from like compounds, by learned potentials and a fit to DFT's volumes"}, "ground_state": {"method": "r²SCAN+rVV10", "program": "dft", "energy_above_hull_meV_per_atom": 36, "magnetic_order": "none"}, "notes_on_the_results": {"notes": ["Every transition is moved up by 0.48 eV, which makes the least direct gap 3.15 eV, as in HSE06. The band gap in HSE06 is 2.68 eV, and without phonons nothing is absorbed between the two.", "The transition across r²SCAN+rVV10's least direct gap, at a point near k = (0.5, 0.33, 0), is weak: its Kane energy 2|p|²/m is 0.36 eV, as a mean over polarisations (0.51 across c and 0.07 along c). That is summed over the 2 transitions within about 0.03 eV of the lowest. The first transition at that point whose mean Kane energy is 1 eV or more lies 0.53 eV higher.", "Some polarisation reaches 1 per μm at 3.18 eV, and at 3.60 eV all of them do, a spread of 0.42 eV. By axis, it is first reached at 3.18 eV across c and 3.60 eV along c.", "Up to 10 eV, the mean ε₂, smoothed by 0.1 eV, has a peak of 8.6 at 6.4 eV.", "Sunlight (AM1.5G) offers 4.2 mA/cm² above the band gap of 2.68 eV, of which a film 500 nm thick on a mirror, with no reflection at its front, absorbs 0.9 by direct transitions. With only the radiative loss of a perfect absorber with that gap, a film's efficiency would be 2.0%. With so indirect a gap a real film also absorbs with a phonon's help, as silicon does, and could be far more efficient.", "Spin–orbit coupling, which is left out, narrows the least direct gap by 0.48 eV, and may move the onsets by as much. The Abbe number would be lower, with the edge so near to blue light. A solar cell's efficiency could be far from this one."]}, "run_times": {"this_property": ["HSE06 single point with band energies (10 atoms, 45 k-points, bands at 3 k-points): 27 s on 16 vCPUs (Intel Xeon).", "r²SCAN+rVV10 single point with independent-particle optics, 2 runs (10 atoms, 81 k-points): 37 s (1 k-point for the optics, 47 empty bands) and 10 min (75 empty bands, k·p interpolation between the k-points) on 4 vCPUs (Intel Xeon).", "Together these used 51 vCPU-minutes."]}}